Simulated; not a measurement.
{"formula": "CaAg2Bi2", "space_group": "P2_1/m", "property": "relaxed structure and formation energy", "method": {"name": "r²SCAN+rVV10", "program": "dft"}, "notes": ["The values with spin–orbit coupling rest on a further run, with no atom moved. All the others leave it out. In our tests on four compounds of Pb, formation energies lay 0.12 eV per atom below measured enthalpies on average without the coupling, and 0.03 below with it.", "The hull is built from a list of measured and predicted phases of these elements, in the same method. Most of those were relaxed by a learned potential and then loosely by DFT, which in a few left the potential's cell as it was.", "In our tests the cohesive energies of 22 transition metals missed by 0.4 eV per atom on average, and a compound carries its elements' errors in proportion.", "Without spin–orbit coupling, which lowers free atoms of Tl, Pb, Bi and Po, the cohesive energy is too high.", "The states at the Fermi level are averaged over about 0.1 eV.", "A label such as Ag1 counts that element's sites, in the structure's order.", "The formation energy is relative to fcc Ca, fcc Ag and rhombohedral Bi."], "structure": {"cell": {"a": 4.749, "b": 4.634, "c": 12.288, "beta": 93.4}, "sites": [["Ca", "2e", 0.1771, 0.25, 0.2815], ["Ag", "2e", 0.2032, 0.25, 0.8538], ["Ag", "2e", 0.8187, 0.25, 0.4971], ["Bi", "2e", 0.3352, 0.25, 0.6393], ["Bi", "2e", 0.7446, 0.25, 0.999]], "relaxed_in": "r²SCAN+rVV10", "before_relaxation": {"source": "a calculated one from the Alexandria database", "space_group": "P2_1/m", "cell": {"a": 4.872, "b": 4.654, "c": 12.436, "beta": 93.41}, "sites": [["Ca", "2e", 0.1697, 0.25, 0.2818], ["Ag", "2e", 0.2063, 0.25, 0.853], ["Ag", "2e", 0.8187, 0.25, 0.4992], ["Bi", "2e", 0.3391, 0.25, 0.638], ["Bi", "2e", 0.7454, 0.25, 0.9961]]}}, "values": {"formation_energy_eV_per_atom": -0.27, "energy_above_hull_meV_per_atom": 120, "cohesive_energy_eV_per_atom": 3.0, "band_gap_eV": 0.0, "states_at_fermi_level_per_eV_per_atom": 0.22, "unenhanced_sommerfeld_coefficient_mJ_per_K2_per_mol_of_atoms": 0.52, "density_g_per_cm3": 8.29, "volume_Å3_per_atom": 27.0, "magnetic_order": "none", "formation_energy_with_spin_orbit_eV_per_atom": -0.249, "band_gap_with_spin_orbit_eV": 0.0, "states_at_fermi_level_with_spin_orbit_per_eV_per_atom": 0.25, "dimensions_of_bonding": 3, "is_polar": false, "nearest_neighbours_Å": {"Ag–Bi": 2.74, "Ag–Ag": 2.89, "Ca–Ag": 3.23}, "neighbours": {"Ca": "6 Ag at 3.23 to 3.92 Å and 5 Bi (2 at 3.38, 2 at 3.54 and 1 at 3.93 Å) [2 more Bi at 4.19 Å]", "Ag1": "5 Bi at 2.74 to 3.04 Å and 2 Ca at 3.32 Å", "Ag2": "2 Ag at 2.89 Å, 4 Bi (3 at 2.93 and 1 at 2.97 Å) and 4 Ca (1 at 3.23, 2 at 3.57 and 1 at 3.92 Å) [2 more Ag at 3.82 Å]", "Bi1": "5 Ag (1 at 2.74, 3 at 2.93 and 1 at 2.97 Å) and 4 Ca (2 at 3.38 and 2 at 3.54 Å)", "Bi2": "4 Ag (1 at 2.90, 2 at 2.94 and 1 at 3.04 Å), 4 Bi (2 at 3.28 and 2 at 3.35 Å) and 1 Ca at 3.93 Å [2 more Ca at 4.19 Å]"}, "lowest_mixture_of_other_formulas": [{"formula": "CaAgBi", "space_group": "P6_3mc", "share_of_atoms": 0.6, "formation_energy_eV_per_atom": -0.65, "structure_is_from": "the Materials Project"}, {"formula": "Ag", "share_of_atoms": 0.2}, {"formula": "Bi", "share_of_atoms": 0.2}], "energy_above_that_mixture_meV_per_atom": 120}, "notes_on_the_results": {"notes": ["DFT reaches this structure both by itself and after a learned potential has taken the relaxation's first steps. No distortion of lower symmetry was looked for, except any that an order of spins or orbitals brings, so the crystal may be unstable against one.", "Another structure of this formula, one from Alexandria in space group Cmcm, lies 67 meV per atom below the crystal. That structure has a formation energy of −0.337 eV per atom and 24.9 Å³ per atom, and is listed with 10 atoms in its primitive cell. On its own mesh of k-points, that structure's gap is zero in r²SCAN+rVV10.", "No lower state came from starting with parallel spins.", "Its electrons could fill whole bands, but these overlap the next by at least 1.56 eV."], "on_the_method": {"known_error": "On compounds with a large volume per atom in our tests, it missed measured formation enthalpies by 0.06 eV per atom and volumes by 1.7% on average. Its competing phases and elements may have used any of our builds. Put on one zero, their energies agreed within 0.13 meV per atom in nine of ten, but about one magnetic run in fifty ended in another state."}}, "run_times": {"relaxation_and_ground_state": ["The learned potential PET-MAD, first guess at the structure, which DFT may not use (10 atoms): 10 s on 4 vCPUs (Intel Xeon).", "r²SCAN+rVV10 single point, 3 runs (10 atoms): from 7 s (120 k-points, light settings) to 9 s (40 k-points, spin-polarised) on 4 vCPUs (AMD EPYC), summing to 24 s.", "r²SCAN+rVV10 single point, 3 runs (10 atoms): from 14 s to 15 s (both of those: 120 k-points, spin-polarised, light settings) on 16 vCPUs (Intel Xeon), summing to 43 s.", "r²SCAN+rVV10 relaxation, 3 runs (10 atoms): from 9 s (60 k-points, 4 steps) to 20 s (144 k-points, 8 steps) on 16 vCPUs (Intel Xeon), summing to 48 s.", "r²SCAN+rVV10 single point with band energies (10 atoms, 168 k-points, bands at 258 k-points): 28 s on 16 vCPUs (Intel Xeon).", "r²SCAN+rVV10 single point with density of states (10 atoms, 105 k-points, 840-point k-mesh for the density of states): 20 s on 16 vCPUs (Intel Xeon).", "r²SCAN+rVV10+SOC single point with density of states (10 atoms, 105 k-points, 840-point k-mesh for the density of states): 84 s on 16 vCPUs (Intel Xeon).", "Together these used 62 vCPU-minutes."]}}